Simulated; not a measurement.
{"formula": "La6Bi2TeSe3", "space_group": "C2/m", "property": "relaxed structure and formation energy", "method": {"name": "r²SCAN+rVV10", "program": "dft"}, "notes": ["A learned potential took the relaxation's first steps, and DFT finished it. No distortion of lower symmetry was looked for, except any that an order of spins or orbitals brings, so the crystal may be unstable against one.", "The values with spin–orbit coupling rest on a further run, with no atom moved. All the others leave it out.", "The hull is built from a list of measured and predicted phases of these elements, in the same method. Most of those were relaxed by a learned potential and then loosely by DFT, which in a few left the potential's cell as it was.", "Without spin–orbit coupling, which lowers free atoms of Tl, Pb, Bi and Po, the cohesive energy is too high.", "The states at the Fermi level are averaged over about 0.1 eV.", "A label such as La1 counts that element's sites, in the structure's order.", "Our list of phases has no other structure of this formula, so none was compared."], "values": {"formation_energy_eV_per_atom": -1.867, "energy_above_hull_meV_per_atom": 26, "cohesive_energy_eV_per_atom": 5.29, "band_gap_eV": 0.0, "states_at_fermi_level_per_eV_per_atom": 0.44, "unenhanced_sommerfeld_coefficient_mJ_per_K2_per_mol_of_atoms": 1.03, "density_g_per_cm3": 7.06, "volume_Å3_per_atom": 31.66, "magnetic_order": "none", "formation_energy_with_spin_orbit_eV_per_atom": -1.861, "band_gap_with_spin_orbit_eV": 0.0, "states_at_fermi_level_with_spin_orbit_per_eV_per_atom": 0.44, "dimensions_of_bonding": 3, "is_polar": false, "nearest_neighbours_Å": {"La–Se": 3.07, "La–Bi": 3.24, "La–Te": 3.26}, "neighbours": {"La1": "3 Se at 3.09 Å and 3 Bi (2 at 3.25 and 1 at 3.26 Å)", "La2": "3 Se (1 at 3.07 and 2 at 3.08 Å), 2 Bi at 3.24 Å and 1 Te at 3.26 Å [LaSe₃Te, with angles of 90, 93 and 176°]", "La3": "3 Se (2 at 3.07 and 1 at 3.08 Å), 1 Bi at 3.24 Å and 2 Te at 3.27 Å", "Bi": "6 La (3 at 3.24, 2 at 3.25 and 1 at 3.26 Å) [octahedron, angles 87 to 94°]", "Te": "6 La (2 at 3.26 and 4 at 3.27 Å) [TeLa₆ octahedron, angles 86 to 94°]", "Se1 and Se2": "6 La at 3.07 to 3.09 Å [SeLa₆ octahedron, angles 86 to 94°]"}, "lowest_mixture_of_other_formulas": [{"formula": "LaSe", "space_group": "Fm-3m", "share_of_atoms": 0.5, "formation_energy_eV_per_atom": -2.274, "structure_is_from": "the Materials Project"}, {"formula": "La3Bi2Te", "space_group": "Immm", "share_of_atoms": 0.5, "formation_energy_eV_per_atom": -1.51, "structure_is_from": "OQMD"}], "energy_above_that_mixture_meV_per_atom": 26}, "structure": {"cell": {"a": 19.511, "b": 4.471, "c": 8.956, "beta": 103.45}, "sites": [["La", "4i", 0.1626, 0, 0.594], ["La", "4i", 0.1714, 0, 0.073], ["La", "4i", 0.4952, 0, 0.2633], ["Bi", "4i", 0.3342, 0, 0.668], ["Te", "2a", 0, 0, 0], ["Se", "2c", 0, 0, 0.5], ["Se", "4i", 0.333, 0, 0.1656]], "relaxed_in": "r²SCAN+rVV10", "before_relaxation": {"source": "a calculated one from the Alexandria database", "space_group": "C2/m", "cell": {"a": 19.603, "b": 4.483, "c": 9, "beta": 103.65}, "sites": [["La", "4i", 0.1624, 0, 0.5948], ["La", "4i", 0.1716, 0, 0.0723], ["La", "4i", 0.4949, 0, 0.2631], ["Bi", "4i", 0.3342, 0, 0.6678], ["Te", "2a", 0, 0, 0], ["Se", "2c", 0, 0, 0.5], ["Se", "4i", 0.333, 0, 0.1655]]}}, "notes_on_the_results": {"notes": ["Through its 3 Se, La1 shares edges with 3 La, and corners with 9 La (La–Se–La 93 to 180°). Through its 1 Te and 3 Se, La2 shares edges with 5 La, and corners with 10 La (La–Se/Te–La 93 to 180°). Through its 2 Te and 3 Se, La3 shares edges with 8 La, and corners with 9 La (La–Se/Te–La 93 to 180°). That count leaves out Bi.", "The formation energy is relative to double hcp La, rhombohedral Bi, trigonal Te and trigonal Se.", "No lower state came from starting with parallel spins."], "on_the_method": {"known_error": "On compounds with a large volume per atom in our tests, it missed measured formation enthalpies by 0.06 eV per atom and volumes by 1.7% on average. Its competing phases and elements may have used any of our builds. Put on one zero, their energies agreed within 0.13 meV per atom in nine of ten, but about one magnetic run in fifty ended in another state."}}, "run_times": {"relaxation_and_ground_state": ["The learned potential PET-MAD, first guess at the structure, which DFT may not use (12 atoms): 10 s on 4 vCPUs (AMD EPYC).", "r²SCAN+rVV10 single point (12 atoms, 24 k-points, spin-polarised): 22 s on 4 vCPUs (AMD EPYC).", "r²SCAN+rVV10 single point, 4 runs (12 atoms): from 8 s (96 k-points, light settings) to 18 s (270 k-points) on 16 vCPUs (AMD EPYC), summing to 54 s.", "r²SCAN+rVV10 relaxation (12 atoms, 120 k-points, 4 steps): 17 s on 16 vCPUs (AMD EPYC).", "r²SCAN+rVV10 single point with band energies (12 atoms, 135 k-points, bands at 196 k-points): 25 s on 16 vCPUs (AMD EPYC).", "r²SCAN+rVV10 single point with density of states (12 atoms, 80 k-points, 640-point k-mesh for the density of states): 27 s on 16 vCPUs (AMD EPYC).", "r²SCAN+rVV10+SOC single point with density of states (12 atoms, 80 k-points, 640-point k-mesh for the density of states): 1.7 min on 16 vCPUs (Intel Xeon).", "Together these used 63 vCPU-minutes."]}}